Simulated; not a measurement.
{"formula": "Rb2NiBr4Cl2", "space_group": "I4/mmm", "property": "relaxed structure and formation energy", "method": {"name": "r²SCAN+U+rVV10 (U = 2.4 eV on Ni)", "program": "dft", "known_error": "On oxides and halides with a U in our tests, it missed measured formation enthalpies by 0.03 eV per atom and volumes by 2% on average. Its competing phases and elements may have used any of our builds. Put on one zero, their energies agreed within 0.13 meV per atom in nine of ten, but about one magnetic run in fifty ended in another state."}, "notes": ["A learned potential took the relaxation's first steps, and DFT finished it. No distortion of lower symmetry was looked for, except any that an order of spins or orbitals brings, so the crystal may be unstable against one.", "The hull is built from a list of measured and predicted phases of these elements, in the same method. Most of those were relaxed by a learned potential and then loosely by DFT, which in a few left the potential's cell as it was.", "The energies of the metals with a U, and of O₂, F₂ and Cl₂, each have a shift that is fitted to measured formation enthalpies.", "The states at the Fermi level are averaged over about 0.1 eV.", "The formation energy is relative to bcc Rb, Ni's fitted energy, solid Br₂ and Cl₂'s fitted energy.", "Our list of phases has no other structure of this formula, so none was compared.", "r²SCAN+U+rVV10 can choose the wrong magnetic order, or give one to a crystal that really has none."], "caution": "Some of these results are doubtful; see the notes after them.", "values": {"formation_energy_eV_per_atom": -1.146, "energy_above_hull_meV_per_atom": 132, "band_gap_eV": 0.0, "states_at_fermi_level_per_eV_per_atom": 0.31, "unenhanced_sommerfeld_coefficient_mJ_per_K2_per_mol_of_atoms": 0.74, "density_g_per_cm3": 4.14, "volume_Å3_per_atom": 27.65, "magnetic_order": "ferromagnetic", "kind_of_order_is_decided_in_this_method": true, "net_moment_μB_per_formula_unit": 0.3, "dimensions_of_bonding": 3, "is_polar": false, "nearest_neighbours_Å": {"Ni–Cl": 2.27, "Ni–Br": 2.45, "Rb–Cl": 3.46}, "neighbours": {"Rb": "4 Cl at 3.46 Å and 8 Br at 3.58 Å [RbCl₄Br₈ cuboctahedron]", "Ni": "2 Cl at 2.27 Å and 4 Br at 2.45 Å [NiCl₂Br₄ octahedron]", "Br": "1 Ni at 2.45 Å and 4 Rb at 3.58 Å", "Cl": "1 Ni at 2.27 Å and 4 Rb at 3.46 Å"}, "lowest_mixture_of_other_formulas": [{"formula": "RbBr3", "space_group": "Pnma", "share_of_atoms": 0.444, "formation_energy_eV_per_atom": -1.063, "structure_is_by_analogy": true}, {"formula": "RbNiCl3", "space_group": "P6_3/mmc", "share_of_atoms": 0.37, "formation_energy_eV_per_atom": -1.567, "structure_is_from": "the Materials Project"}, {"formula": "RbNiBr3", "space_group": "P6_3/mmc", "share_of_atoms": 0.185, "formation_energy_eV_per_atom": -1.217, "structure_is_from": "the Materials Project"}], "energy_above_that_mixture_meV_per_atom": 132}, "structure": {"cell": {"a": 6.876, "c": 10.527}, "sites": [["Rb", "4d", 0, 0.5, 0.25], ["Ni", "2a", 0, 0, 0], ["Br", "8h", 0.252, 0.252, 0], ["Cl", "4e", 0, 0, 0.2158]], "relaxed_in": "r²SCAN+U+rVV10 (U = 2.4 eV on Ni)", "before_relaxation": {"source": "a calculated one from the Alexandria database", "space_group": "I4/mmm", "cell": {"a": 7.25, "c": 10.651}, "sites": [["Rb", "4d", 0, 0.5, 0.25], ["Ni", "2a", 0, 0, 0], ["Br", "8h", 0.2367, 0.2367, 0], ["Cl", "4e", 0, 0, 0.2105]]}}, "notes_on_the_results": {"notes": ["Occupations of the d shells' natural orbitals, out of 1 for each spin, with U = 2.4 eV on Ni: Ni, majority 1.00 × 3, 0.91, 0.83 and minority 1.00 × 3, 0.35 × 2.", "The electrons with a U may settle in several states, and this is the lowest that a search found in this cell.", "The crystal comes out as a metal with its U, which suits insulators: a U favours moments, and an order of charges or orbitals that would open a gap can be missed."]}, "run_times": {"relaxation_and_ground_state": ["The learned potential PET-OMat, first guess at the structure, which DFT may not use (9 atoms): 8 s on 4 vCPUs (AMD EPYC).", "r²SCAN+U+rVV10 single point, 25 runs: from 5 s (9 atoms, 75 k-points, light settings) to 27 s (9 atoms, 75 k-points, spin-polarised, light settings) on 4 vCPUs (Intel Xeon), summing to 5.5 min.", "r²SCAN+U+rVV10 single point, 7 runs (spin-polarised): from 11 s (9 atoms, 7×7×7 k-mesh) to 47 s (36 atoms, 100 k-points) on 16 vCPUs (Intel Xeon), summing to 2.5 min.", "r²SCAN+U+rVV10 search for the lowest filling of the orbitals, 3 runs (9 atoms, spin-polarised, light settings): from 27 s (16 k-points) to 35 s (2×2×2 k-mesh) on 4 vCPUs (Intel Xeon), summing to 92 s.", "r²SCAN+U+rVV10 relaxation, 3 runs (spin-polarised): from 17 s (9 atoms, 144 k-points, 7 steps) to 52 s (36 atoms, 50 k-points, 5 steps) on 16 vCPUs (Intel Xeon), summing to 1.7 min.", "r²SCAN+U+rVV10 single point with band energies, 2 runs (9 atoms, 400 k-points, spin-polarised): 16 s (bands at 90 k-points) and 20 s (bands at 10 k-points) on 16 vCPUs (Intel Xeon).", "Together these used 1.8 vCPU-hours."]}}